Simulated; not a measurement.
{"formula": "Ca5Ga2N4", "space_group": "Cmce", "property": "surface energy and work function", "of": {"face": "(0 1 0)", "termination": "half a plane of N, with half a plane of Ca at 0.38 Å, half a plane of Ca at 0.86 Å, half a plane of N at 1.24 Å and Ca at 2.11 Å beneath it as cut"}, "method": {"name": "r²SCAN on a slab", "program": "dft", "known_error": "In our r²SCAN tests on four faces of Fe and Ni, work functions were 0.25 to 1.0 eV too low, and Fe's mean surface energy matched measurement; other magnets' are untested."}, "notes": ["The slab was started in the crystal's magnetic order, and no other was tried at the face.", "The surface stress is rough: in our test on one face of a metal, it went from 0.8 to 1.9 N/m with the mesh and the thickness.", "The cut isn't flat, but goes round some atoms.", "The cut breaks 8.7 Ca–N (2.40 to 2.49 Å) and 2.9 Ga–N (1.94 Å) bonds per nm², for the two new faces together.", "The slab is bare and stoichiometric. A learned potential (PET-OMat) chose its cut and starting positions, from which r²SCAN relaxed it. A reconstruction may have been missed, and no other thickness was tried.", "The remaining notes are on the crystal's structure and ground state.", "r²SCAN can give a metal moments that are too large, or that the real one lacks, and can choose the wrong order."], "caution": "Some of these results are doubtful; see the notes after them.", "structure": {"cell": {"a": 4.845, "b": 11.107, "c": 14.264}, "sites": [["Ca", "4a", 0, 0, 0], ["Ca", "8f", 0, 0.1157, 0.3267], ["Ca", "8f", 0, 0.2283, 0.5802], ["Ga", "8f", 0, 0.0929, 0.808], ["N", "8f", 0, 0.0794, 0.1572], ["N", "8f", 0, 0.1943, 0.9191]], "relaxed_in": "r²SCAN", "starting_structure": "a calculated one from the Materials Project", "slab": {"atoms": 44, "thickness_A": 11.1, "surface_cell": {"a": 4.84, "b": 14.26, "gamma": 90.0}}}, "values": {"surface_energy_J_per_m2": 1.13, "work_function_eV": 2.76, "tensile_surface_stress_averaged_over_directions_N_per_m": 0.6, "outer_atoms_move_out_from_slab_middle_A": {"N": -0.44}}, "ground_state": {"method": "r²SCAN", "program": "dft", "energy_above_hull_meV_per_atom": 0, "magnetic_order": "ferromagnetic", "kind_of_order_is_decided_in_this_method": false}, "notes_on_the_results": {"notes": ["The final run, on a finer mesh than the relaxation's, leaves forces of up to 0.19 eV/Å, so the moves are rough.", "Another cut of this face gives 1.25 J/m².", "The remaining notes are on the crystal's structure and ground state.", "The magnetic order is undecided, since no order with opposed spins was tried."]}, "run_times": {"this_property": ["The learned potential PET-OMat, first guess at the structure, which DFT may not use (22 atoms): 12 s on 4 vCPUs (AMD EPYC).", "The learned potential PET-OMat, screening and relaxations of candidate slabs, 4 runs: from 52 s (at most 96 atoms, 1 face) to 5.0 min (at most 96 atoms, 12 faces) on 16 vCPUs, summing to 10 min.", "r²SCAN relaxation in a fixed cell, 5 runs (spin-polarised, cell with vacuum): from 96 s (22 atoms, 64 k-points, 5 steps) to 7.9 min (110 atoms, 12 k-points, 5 steps) on 16 vCPUs (AMD EPYC), summing to 25 min.", "r²SCAN single point, 9 runs (spin-polarised): from 77 s (22 atoms, 576 k-points) to 5.5 min (44 atoms, 48 k-points, cell with vacuum) on 16 vCPUs, summing to 31 min.", "Together these used 18 vCPU-hours.", "These runs were for 5 cuts of its faces together."]}}